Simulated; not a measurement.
{"formula": "C10H16N2S4", "space_group": "P-1", "property": "spin–orbit splittings at the band edges", "method": {"name": "r²SCAN with spin–orbit coupling", "program": "dft", "known_error": "In our tests on 11 semiconductors with no atom heavier than tellurium, r²SCAN's split-off energies were typically 5% under the measured ones (in Carrier and Wei, arXiv:cond-mat/0403409), while its gaps are usually too narrow, and its spin splittings have had only one test against measurement (Sakano et al., arXiv:1205.3005)."}, "notes": ["The bands, and so the gap, were made self-consistent with spin–orbit coupling, with no atom moved.", "The crystal has an inversion, which with time reversal keeps every level twofold, so no band's spins are split.", "Coordinates of k are in the reciprocal axes of the conventional cell.", "The remaining notes are on the crystal's structure and ground state.", "In a crystal of molecules, the gap in r²SCAN+rVV10 was typically 35 to 45% narrower than by G₀W₀ in our tests."], "structure": {"cell": {"a": 8.007, "b": 9.266, "c": 10.286, "alpha": 113.63, "beta": 97.18, "gamma": 107.27}, "sites": [["C", "2i", 0.007, 0.3271, 0.2531], ["C", "2i", 0.0293, 0.0527, 0.2009], ["C", "2i", 0.1551, 0.6196, 0.7351], ["C", "2i", 0.1933, 0.7658, 0.31], ["C", "2i", 0.2733, 0.9228, 0.8341], ["C", "2i", 0.315, 0.7799, 0.8505], ["C", "2i", 0.3867, 0.6366, 0.167], ["C", "2i", 0.4108, 0.3421, 0.6283], ["C", "2i", 0.4494, 0.7278, 0.4313], ["C", "2i", 0.5045, 0.4569, 0.7935], ["H", "2i", 0.0685, 0.3468, 0.1692], ["H", "2i", 0.1149, 0.3896, 0.3564], ["H", "2i", 0.1365, 0.5084, 0.7531], ["H", "2i", 0.1732, 0.5876, 0.6246], ["H", "2i", 0.268, 0.5517, 0.0712], ["H", "2i", 0.3208, 0.9431, 0.745], ["H", "2i", 0.3277, 0.0425, 0.9366], ["H", "2i", 0.3148, 0.7946, 0.9614], ["H", "2i", 0.2869, 0.2375, 0.6098], ["H", "2i", 0.3733, 0.4107, 0.5724], ["H", "2i", 0.3657, 0.6542, 0.477], ["H", "2i", 0.4466, 0.7805, 0.8336], ["H", "2i", 0.4086, 0.4754, 0.8592], ["H", "2i", 0.4026, 0.4181, 0.1865], ["H", "2i", 0.471, 0.738, 0.1463], ["H", "2i", 0.4895, 0.1394, 0.4836], ["N", "2i", 0.0727, 0.8566, 0.7933], ["N", "2i", 0.3306, 0.713, 0.3012], ["S", "2i", 0.1058, 0.163, 0.8363], ["S", "2i", 0.0695, 0.7206, 0.1271], ["S", "2i", 0.1327, 0.8546, 0.4605], ["S", "2i", 0.2527, 0.1241, 0.2299]], "relaxed_in": "r²SCAN+rVV10", "starting_structure": "a measured one from the Crystallography Open Database"}, "values": {"r²SCAN_gap_without_the_coupling_eV": 3.17, "r²SCAN_gap_with_the_coupling_eV": 3.17, "valence_top_at": "zone-boundary point k = (0.5, −0.5, 0)", "conduction_bottom_at": "zone-boundary point k = (0.5, 0, 0)", "valence_spin_splitting_meV": 0, "valence_spin_splitting_coefficient_α_eV_Å": 0, "conduction_spin_splitting_meV": 0, "conduction_spin_splitting_coefficient_α_eV_Å": 0}, "ground_state": {"method": "r²SCAN+rVV10", "program": "dft", "energy_above_hull_meV_per_atom": 144, "magnetic_order": "none"}, "notes_on_the_results": {"notes": ["Without the coupling, neither edge is a threefold level that lies clear of the other bands, so no split-off energy is given.", "The remaining notes are on the crystal's structure and ground state.", "Its volume ends 8% smaller than in the measured structure from which it began. The calculation leaves out thermal and zero-point expansion."]}, "run_times": {"this_property": ["r²SCAN single point, 2 runs (64 atoms): 13 s (3×3×3 k-mesh) and 54 s (72 k-points) on 16 vCPUs (Intel Xeon).", "r²SCAN single point with band energies, 2 runs (64 atoms, 3×3×3 k-mesh): 25 s (bands at 69 k-points) and 34 s (bands at 51 k-points) on 16 vCPUs (Intel Xeon).", "r²SCAN+SOC single point with band energies (64 atoms, 3×3×3 k-mesh, with a search for the band edges over many further k-points): 35 s on 16 vCPUs (Intel Xeon).", "Together these used 43 vCPU-minutes."]}}